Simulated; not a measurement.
{"formula": "CaSbF5", "space_group": "Pbcm", "property": "spin–orbit splittings at the band edges", "method": {"name": "r²SCAN with spin–orbit coupling", "program": "dft", "known_error": "In our tests on 11 semiconductors with no atom heavier than tellurium, r²SCAN's split-off energies were typically 5% under the measured ones (in Carrier and Wei, arXiv:cond-mat/0403409), while its gaps are usually too narrow, and its spin splittings have had only one test against measurement (Sakano et al., arXiv:1205.3005)."}, "notes": ["The bands, and so the gap, were made self-consistent with spin–orbit coupling, with no atom moved.", "The crystal has an inversion, which with time reversal keeps every level twofold, so no band's spins are split.", "Coordinates of k are in the reciprocal axes of the conventional cell.", "The remaining notes are on the crystal's structure and ground state.", "The gap of a halide in r²SCAN is typically 25 to 35% too narrow, by our tests."], "structure": {"cell": {"a": 4.107, "b": 8.27, "c": 11.381}, "sites": [["Ca", "4c", -0.0139, 0.25, 0], ["Sb", "4d", 0.3697, 0.0575, 0.25], ["F", "4d", 0.0236, 0.2212, 0.25], ["F", "8e", 0.0522, 0.5118, 0.6099], ["F", "8e", 0.5046, 0.7167, 0.1091]], "relaxed_in": "r²SCAN", "starting_structure": "a calculated one from the Open Quantum Materials Database"}, "values": {"r²SCAN_gap_without_the_coupling_eV": 5.28, "r²SCAN_gap_with_the_coupling_eV": 5.23, "valence_top_at": "zone-boundary point k = (0.5, 0, 0)", "conduction_bottom_at": "Γ", "valence_spin_splitting_meV": 0, "valence_spin_splitting_coefficient_α_eV_Å": 0, "conduction_spin_splitting_meV": 0, "conduction_spin_splitting_coefficient_α_eV_Å": 0}, "ground_state": {"method": "r²SCAN", "program": "dft", "energy_above_hull_meV_per_atom": 12, "magnetic_order": "none"}, "notes_on_the_results": {"notes": ["Without the coupling, neither edge is a threefold level that lies clear of the other bands, so no split-off energy is given."]}, "run_times": {"this_property": ["r²SCAN+SOC single point with band energies (28 atoms, 30 k-points, with a search for the band edges over many further k-points): 35 s on 16 vCPUs (Intel Xeon)."]}}